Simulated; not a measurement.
{"formula": "Ba3Dy2P4S16", "space_group": "Pbcn", "property": "the gap in a hybrid whose share of exact exchange follows the crystal's screening", "method": {"name": "a dielectric-dependent hybrid, starting from the crystal as relaxed in r²SCAN", "program": "dft", "run_in": "DD-r²SCANH", "in_general": "DD-r²SCANH is r²SCAN with a share 1/ε∞ of exact exchange at every range. Elements beyond Ni bring spin–orbit coupling, except beside some lanthanides. Zero-point motion, narrowing wide gaps by up to 1 eV, is omitted. Allowing for both, over 39 solids (Riemelmoser et al., 2026, Nat. Commun. 17, 8323) its mean error was 0.1 eV for gaps under 4.5 eV and 0.4 above. HSE06 rivals it only below 2 eV. The DFT code gives the permittivity and the levels, and our own scripts find the band edges among them.", "caveats": ["This hybrid has no fitted number, but its authors chose r²SCAN as its base by agreement with measured band gaps, and this crystal may have been among those compared.", "Our PAW files hold the 4f electrons of Dy in the core, as those of a trivalent ion, so its 4f moments and levels are left out unless a method treats that shell by name."]}, "notes": ["The DFT code calculated the crystal as relaxed in r²SCAN, with no atom moved, in the dielectric-dependent hybrid DD-r²SCANH, which here is r²SCAN with 21.1% exact exchange at every range.", "The 4f electrons of Dy are held in the core, so this is the gap between the other bands, and any 4f level inside it is missed. The hybrid's stated error wasn't measured on such crystals.", "The DFT code can't include spin–orbit coupling with that core."], "structure": {"cell": {"a": 19.276, "b": 10.348, "c": 12.7}, "sites": [["Ba", "4c", 0, 0.117, 0.25], ["Ba", "8d", 0.2271, 0.2106, 0.6083], ["Dy", "8d", 0.0733, 0.372, 0.8875], ["P", "8d", 0.1025, 0.4954, 0.1399], ["P", "8d", 0.131, 0.0632, 0.9515], ["S", "8d", 0.0166, 0.388, 0.0992], ["S", "8d", 0.0322, 0.1201, 0.9149], ["S", "8d", 0.0685, 0.3206, 0.6696], ["S", "8d", 0.1469, 0.07, 0.1121], ["S", "8d", 0.15, 0.1145, 0.3941], ["S", "8d", 0.1517, 0.4341, 0.2694], ["S", "8d", 0.1673, 0.4949, 0.5144], ["S", "8d", 0.1915, 0.2087, 0.8861]], "relaxed_in": "r²SCAN", "starting_structure": "a measured one from the Crystallography Open Database"}, "values": {"band_gap_by_DD-r²SCANH_in_eV": 4.08, "excess_of_the_least_direct_gap_over_the_band_gap_by_DD-r²SCANH_in_eV": 0.02, "electronic_permittivity_by_r²SCAN": 4.73}, "notes_on_the_results": {"notes": ["That share is the inverse of the electronic permittivity, which by perturbation theory in r²SCAN is 4.73, the mean of the principal values 4.59, 4.74 and 4.88.", "Band gap in DD-r²SCANH, without spin–orbit coupling: 4.08 eV, indirect, from Γ to a point near k = (0.03, 0.27, 0.27). At their nearest, the two edges' k-points lie 0.21 Å⁻¹ apart. The least direct gap is 4.10 eV, at a point near k = (0, 0, 0.17). Here k is in the reciprocal axes of the conventional cell."]}, "run_times": {"this_calculation": ["r²SCAN DFPT permittivity and Born charges with their ground state (100 atoms, 8 k-points, 48-point k-mesh for the field's response in a reduced basis): 40 min on 32 vCPUs (AMD EPYC).", "r²SCAN-based global hybrid single point with band energies (100 atoms, 2 k-points, bands at 2 k-points): 3.6 h on 32 vCPUs (Intel Xeon).", "Together these used 136 vCPU-hours."]}}